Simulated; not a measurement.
{"layers_of": "CH3O", "formula": "CH3O", "series": "Only the coverage changes.", "face": "TaSi₂(10-12)", "about": "Part of a network of reactions for the thermal atomic layer deposition of TaSi2 on itself. The slab was cut from the crystal at rev-vdW-DF2's lattice (a = 4.800, c = 6.586 Å), and is 7.6 Å thick, with its lowest 52% of atoms held and Si outermost. In rev-vdW-DF2 it had the lowest surface energy of 24 endings of 6 low-index faces that aren't polar, each in its smallest cell, at chemical potentials midway between those of the film's equilibria with its two neighbouring solids. In rev-vdW-DF2's tests of this slab with Cl, CO and an adatom, a finer k-mesh than the energies' moved an energy of adsorption by up to 0.009 eV (0.6%), a wider cell (where the site was the same) by 0.01 eV (0.7%), and more held layers by 0.06 eV (3.8%), where the percentages are of those energies' mean size.", "method": "Plane-wave PAW DFT in our DFT code. rev-vdW-DF2 made the structures and vibrations, from starts that learned potentials proposed, and r²SCAN+rVV10, optB88-vdW and RPBE are single points on those structures. optB88-vdW is close kin to rev-vdW-DF2, so their agreement shows little. RPBE has no dispersion, so it binds large fragments too weakly, to the slab and to each other. A star marks what is adsorbed. Energies are electronic, with no zero-point energy unless they say so. PET-MAD ran with D3 dispersion. The slab is Ta27Si60, with its lowest 45 atoms held, in a cell of 1.53 nm² by 25 Å, with a dipole correction. Its k-mesh is 2×2 shifted for structures and 3×3 shifted for energies, which are extrapolated from a Gaussian smearing of 0.2 eV. Each energy had a search for lower electronic states. rev-vdW-DF2's also tested for a magnet, and the other methods have spin only where it found one. Each layer is the lowest that was found with every copy whole and touching the slab, and with no atom of the slab over about 1.8 Å from its site. It has to repeat with the cell, so an order that doesn't fit is missed. Copies may not come within bonding distance, of about 1.25 single bonds, except by metal, Si or B atoms, or as bare P. Nothing here tests a layer against breaking up, or against a compound of the film.", "known_errors": ["Against 9 binding energies of H, O and small molecules on Ru, Rh and Ir, derived from measurements, the mean absolute error was 0.33 eV (29% of the mean size) in rev-vdW-DF2, 0.49 (43%) in r²SCAN+rVV10, 0.33 (29%) in optB88-vdW and 0.29 (25%) in RPBE. In rev-vdW-DF2, all of them were too strong. RPBE's error is mostly that of NH₃ and two alkanes, which it binds too weakly or not at all. In rev-vdW-DF2, 7 differences between them of over 0.2 eV (0.61 on average) were 25% off, and 100% had the right sign. So rev-vdW-DF2 missed our pass mark (0.2 eV and 25%, with differences under 50% off and 85% right in sign). Trends between faces are barely tested. No measured case had a halogen, a precursor or a large ligand, or was on Mo or a compound.", "Against the 7 densest layers seen in vacuum on Ru and Rh, the mean absolute error was 0.10 of a layer (17% of the mean size) in rev-vdW-DF2, 0.14 (23%) in r²SCAN+rVV10, 0.10 (17%) in optB88-vdW and 0.08 (14%) in RPBE. Ours end where one more molecule binds by under 30 kT, partly at assumed temperatures, and Cl's and Br's were 56% and 31% too dense in rev-vdW-DF2, though slow sticking may limit the measured ones. Against 2 measured falls of binding with coverage on Ru, the mean absolute error was 0.18 eV (41% of the mean size) in rev-vdW-DF2, 0.15 (34%) in r²SCAN+rVV10, 0.18 (40%) in optB88-vdW and 0.07 (16%) in RPBE. So rev-vdW-DF2 met our pass mark (20% in the layers, and 0.2 eV and 50% in the falls). No measured case was of a large ligand, or on Mo or a compound.", "For 42 random fragments and faces, a search twice as long from another seed differed by 0.010 eV a copy on average over 216 counts (4% of their mean change with coverage), and 0.24 at worst, where no atom of the slab had moved by over 0.8 Å. Where one had, it was 0.037 eV a copy on average over 69 counts (11% of their mean change with coverage), and 0.23 at worst.", "In 54 random cases with no spin in the narrower cells, VASP's r²SCAN+rVV10 gave the changes in a copy's mean energy with coverage within 0.011 eV of this program's on average (2.4% of their mean size), and 0.05 eV at worst."], "search": "At each count the learned potential PET-MAD began 48 to 128 relaxations, of ordered and random arrangements and of changes to the lowest. Another learned potential also ranked the lowest, with short anneals. DFT relaxed up to 5 of each count, and a lower one may exist.", "reaction": "CH4(g) + H2O(g) → CH3O* + 1.5 H2(g)", "how_to_read": "A further copy's energy is the mean for those added since the row before. Structures have z from the clean slab's highest atom, and leave out H. Distances between copies leave out H. Only the last listed copy vibrates, with everything else still, and it needn't be a typical one.", "clean_face_in_rev-vdW-DF2": {"sides_Å": [[14.3, 0.0], [-4.64, 10.68]], "repeats_of_its_smallest_cell": 3, "work_function_eV": 4.94, "highest_atoms_Å": "Si 5.92 6.02 -2.36; Si 2.70 2.46 -2.36; Si 9.14 9.58 -2.36; Si 8.87 4.92 -1.91; Si 5.65 1.36 -1.91; Si -2.21 8.48 -1.91; Si 10.40 1.93 -1.41; Si 2.54 9.04 -1.41; Si -0.68 5.49 -1.41; Ta 6.73 8.53 -1.60; Ta 3.51 4.97 -1.60; Ta 0.29 1.41 -1.60; Ta 6.55 3.79 -1.23; Ta 3.32 0.23 -1.23; Ta 9.77 7.35 -1.23; Ta 7.91 0.91 -0.78; Ta 0.05 8.03 -0.78; Ta 11.13 4.47 -0.78; Si 12.21 0.26 -0.68; Si 4.35 7.38 -0.68; Si 1.12 3.83 -0.68; Si 7.38 6.23 -0.38; Si 4.16 2.67 -0.38; Si -3.71 9.79 -0.38; Si 4.90 9.77 -0.04; Si 1.68 6.21 -0.05; Si 12.76 2.65 -0.04; Si 8.87 3.31 0.00; Si 1.00 10.43 0.00; Si -2.22 6.87 0.00"}, "layers": [{"copies": 1, "per_nm²": 0.7, "each_further_copy_eV": {"rev-vdW-DF2": -0.21, "r²SCAN+rVV10": -0.22, "optB88-vdW": -0.29, "RPBE": 0.55, "range": "0.84 eV, 265% of their mean size (0.08 eV without RPBE)", "signs": "differ, but only by RPBE's"}, "in_rev-vdW-DF2": {"copies_by_their_bonds": {"O to 1 Si and 1 Ta": 1}, "bonds_to_the_slab_Å": {"O–Si": "1.73", "O–Ta": "2.22"}, "mean_bader_charge_e": -0.8, "work_function_eV": 4.49, "largest_move_of_a_slab_atom_Å": 0.19, "the_last_copy's_wavenumbers_cm-1": "77 108 138 197 323 461 996 1125 1153 1417 1428 1436 2938 3016 3039", "structure_Å": "C 9.63 4.64 2.27; O 9.85 3.99 1.00"}}, {"copies": 4, "per_nm²": 2.6, "each_further_copy_eV": {"rev-vdW-DF2": -0.07, "r²SCAN+rVV10": -0.09, "optB88-vdW": -0.17, "RPBE": 0.7, "range": "0.87 eV, 338% of their mean size (0.10 eV without RPBE)", "signs": "differ, but only by RPBE's"}, "in_rev-vdW-DF2": {"copies_by_their_bonds": {"O to 1 Si and 1 Ta": 4}, "bonds_to_the_slab_Å": {"O–Si": "1.74", "O–Ta": "2.24 to 2.35"}, "to_the_nearest_other_copy_Å": "3.20 to 4.63", "mean_bader_charge_e": -0.82, "work_function_eV": 3.48, "largest_move_of_a_slab_atom_Å": 0.23, "the_last_copy's_wavenumbers_cm-1": "105 120 121 209 277 449 994 1121 1147 1407 1422 1436 2918 2993 3007"}}, {"copies": 6, "per_nm²": 3.9, "each_further_copy_eV": {"rev-vdW-DF2": 0.01, "r²SCAN+rVV10": 0.04, "optB88-vdW": -0.11, "RPBE": 0.73, "range": "0.84 eV, 378% of their mean size (0.15 eV without RPBE)", "signs": "differ"}, "in_rev-vdW-DF2": {"copies_by_their_bonds": {"O to 1 Si and 1 Ta": 5, "O to 1 Si": 1}, "bonds_to_the_slab_Å": {"O–Si": "1.69 to 1.75", "O–Ta": "2.25 to 2.35"}, "to_the_nearest_other_copy_Å": "3.20 to 4.36", "mean_bader_charge_e": -0.82, "work_function_eV": 3.27, "largest_move_of_a_slab_atom_Å": 0.36, "the_last_copy_is_bonded": "O to 1 Si", "the_last_copy's_wavenumbers_cm-1": "87 104 119 159 256 513 1030 1124 1146 1414 1429 1431 2884 2936 2982"}}, {"copies": 8, "per_nm²": 5.2, "each_further_copy_eV": {"rev-vdW-DF2": -0.01, "r²SCAN+rVV10": 0.04, "optB88-vdW": -0.16, "RPBE": 0.66, "range": "0.82 eV, 377% of their mean size (0.20 eV without RPBE)", "signs": "differ"}, "in_rev-vdW-DF2": {"copies_by_their_bonds": {"O to 1 Si and 1 Ta": 5, "O to 1 Si": 3}, "bonds_to_the_slab_Å": {"O–Si": "1.68 to 1.75", "O–Ta": "2.28 to 2.35"}, "to_the_nearest_other_copy_Å": "3.24 to 3.54", "mean_bader_charge_e": -0.82, "work_function_eV": 3.34, "largest_move_of_a_slab_atom_Å": 0.41, "the_last_copy_is_bonded": "O to 1 Si", "the_last_copy's_wavenumbers_cm-1": "82 85 156 177 242 507 1024 1131 1146 1413 1428 1445 2871 2924 2980", "structure_Å": "C 2.25 10.64 2.36; O 1.95 11.11 1.04; C 2.43 4.91 2.51; O 2.15 6.11 1.79; C 0.07 1.91 2.37; O -0.98 2.67 1.79; C 5.98 5.46 1.83; O 6.78 5.20 0.66; C -0.94 7.03 2.33; O -1.27 7.55 1.03; C 9.27 8.73 1.85; O 10.03 8.69 0.63; C 10.11 3.80 2.38; O 9.81 4.03 1.00; C 5.89 10.53 2.61; O 5.53 9.48 1.73"}}, {"copies": 10, "per_nm²": 6.5, "each_further_copy_eV": {"rev-vdW-DF2": 0.19, "r²SCAN+rVV10": 0.22, "optB88-vdW": 0.04, "RPBE": 1.12, "range": "1.08 eV, 275% of their mean size (0.18 eV without RPBE)", "signs": "agree"}, "in_rev-vdW-DF2": {"copies_by_their_bonds": {"O to 1 Si and 1 Ta": 6, "O to 1 Si": 4}, "bonds_to_the_slab_Å": {"O–Si": "1.69 to 1.77", "O–Ta": "2.26 to 2.34"}, "to_the_nearest_other_copy_Å": "2.70 to 3.76", "mean_bader_charge_e": -0.82, "work_function_eV": 3.16, "largest_move_of_a_slab_atom_Å": 0.32, "the_last_copy_is_bonded": "O to 1 Si", "the_last_copy's_wavenumbers_cm-1": "44 97 138 151 245 501 1034 1131 1152 1411 1433 1443 2880 2935 2957"}}, {"copies": 12, "per_nm²": 7.9, "in_rev-vdW-DF2": {"copies_by_their_bonds": {"O to 1 Si and 1 Ta": 7, "O to 1 Si": 5}, "bonds_to_the_slab_Å": {"O–Si": "1.68 to 1.84", "O–Ta": "2.21 to 2.33"}, "to_the_nearest_other_copy_Å": "2.50 to 3.17", "mean_bader_charge_e": -0.82, "work_function_eV": 3.07, "largest_move_of_a_slab_atom_Å": 1.5, "the_last_copy_is_bonded": "O to 1 Si", "the_last_copy's_wavenumbers_cm-1": "122 138 166 209 253 463 1060 1129 1145 1406 1422 1454 2870 2936 2973", "structure_Å": "C -2.83 9.23 2.70; O -3.13 10.09 1.62; C 0.93 2.53 1.48; O 0.73 2.77 0.08; C 9.01 6.79 2.15; O 8.75 6.59 0.76; C 5.08 8.35 2.10; O 4.26 7.65 1.18; C -1.33 5.01 2.04; O -2.35 5.41 1.11; C 10.04 3.33 2.34; O 9.70 3.91 1.07; C 4.01 1.69 2.97; O 4.40 0.44 2.44; C 7.17 0.84 2.25; O 6.59 0.49 0.97; C 3.03 5.24 2.50; O 1.97 5.84 1.79; C 0.86 8.47 2.53; O 0.40 9.00 1.28; C 6.41 4.80 1.95; O 6.42 5.22 0.59; C 12.89 0.00 2.66; O 12.78 -0.93 1.60"}}, {"copies": 14, "per_nm²": 9.2, "in_rev-vdW-DF2": {"copies_by_their_bonds": {"O to 1 Si and 1 Ta": 9, "O to 1 Si": 5}, "bonds_to_the_slab_Å": {"O–Si": "1.68 to 1.82", "O–Ta": "2.22 to 2.46"}, "to_the_nearest_other_copy_Å": "2.52 to 2.97", "mean_bader_charge_e": -0.82, "work_function_eV": 2.72, "largest_move_of_a_slab_atom_Å": 1.38, "the_last_copy_is_bonded": "O to 1 Si", "the_last_copy's_wavenumbers_cm-1": "133 185 204 227 271 491 1039 1136 1149 1431 1448 1457 2897 2939 3023", "structure_Å": "C -1.30 7.21 2.49; O -1.45 7.52 1.10; C 7.72 10.42 3.00; O 7.31 9.59 1.93; C 9.20 6.97 2.08; O 8.79 6.96 0.72; C 3.82 1.51 3.14; O 4.28 0.34 2.49; C 1.21 2.26 1.34; O 0.77 2.74 0.06; C 1.56 8.78 2.23; O 0.65 9.12 1.18; C -1.45 3.62 1.82; O -2.16 3.05 0.71; C 6.65 1.64 2.10; O 6.42 0.75 1.01; C 4.52 10.49 2.17; O 4.26 10.27 0.78; C 4.71 7.16 2.98; O 4.32 6.34 1.91; C 6.70 4.97 2.02; O 6.70 5.21 0.62; C 1.95 5.19 3.05; O 1.27 5.49 1.84; C 9.88 3.48 2.39; O 9.60 4.01 1.09; C -3.34 9.86 2.47; O -4.10 9.70 1.28"}}, {"copies": 18, "per_nm²": 11.8, "in_rev-vdW-DF2": {"copies_by_their_bonds": {"O to 1 Si": 9, "O to 1 Si and 1 Ta": 8, "C to 1 Ta; H to 1 Ta; O to 1 Si and 1 Ta": 1}, "bonds_to_the_slab_Å": {"C–Ta": "2.56", "H–Ta": "2.06", "O–Si": "1.68 to 1.78", "O–Ta": "2.17 to 2.40"}, "to_the_nearest_other_copy_Å": "2.49 to 2.81", "mean_bader_charge_e": -0.82, "work_function_eV": 2.64, "largest_move_of_a_slab_atom_Å": 1.66, "the_last_copy_is_bonded": "O to 1 Si", "the_last_copy's_wavenumbers_cm-1": "163 189 210 280 354 446 1080 1140 1148 1428 1453 1472 2900 2947 3066"}}, {"copies": 20, "per_nm²": 13.1, "in_rev-vdW-DF2": {"copies_by_their_bonds": {"O to 1 Si": 9, "O to 1 Si and 1 Ta": 9, "O to 2 Si": 2}, "bonds_to_the_slab_Å": {"O–Si": "1.67 to 2.00", "O–Ta": "2.16 to 2.50"}, "to_the_nearest_other_copy_Å": "2.45 to 2.92", "mean_bader_charge_e": -0.83, "work_function_eV": 2.49, "largest_move_of_a_slab_atom_Å": 1.66, "the_last_copy_is_bonded": "O to 1 Si and 1 Ta", "the_last_copy's_wavenumbers_cm-1": "165 213 309 400 418 515 991 1121 1177 1398 1463 1477 3046 3118 3164", "structure_Å": "C 3.22 4.96 3.38; O 2.68 4.92 2.09; C 1.89 0.03 1.94; O 2.28 -0.56 0.70; C 6.47 1.55 1.69; O 6.47 0.50 0.74; C 6.19 4.60 1.68; O 6.69 5.04 0.42; C 0.62 3.39 3.39; O 0.70 3.13 2.01; C 0.46 10.00 3.60; O 0.09 10.13 2.26; C 4.63 7.06 1.98; O 4.38 7.90 0.86; C 8.98 3.28 2.98; O 8.96 3.66 1.62; C 13.52 0.87 3.44; O 13.33 1.25 2.10; C -2.77 8.21 3.83; O -2.17 8.22 2.56; C 3.72 10.22 2.31; O 4.18 10.34 0.97; C 1.66 7.58 2.00; O 1.44 6.84 0.80; C 7.88 6.59 3.15; O 7.71 6.84 1.79; C -0.42 6.41 3.90; O -0.64 6.18 2.53; C 8.92 9.15 1.46; O 9.88 8.66 0.52; C 12.10 3.79 2.27; O 12.59 3.51 0.93; C 10.80 1.32 1.56; O 11.21 0.33 0.63; C 6.18 9.31 3.62; O 6.21 9.18 2.24; C 10.47 6.18 1.97; O 11.46 6.19 0.91; C 3.64 2.26 2.14; O 3.71 1.91 0.75"}}, {"copies": 21, "per_nm²": 13.8, "in_rev-vdW-DF2": {"copies_by_their_bonds": {"O to 1 Si": 10, "O to 1 Si and 1 Ta": 6, "O to 2 Si": 4, "C to 1 Ta; H to 1 Ta; O to 1 Si and 2 Ta": 1}, "bonds_to_the_slab_Å": {"C–Ta": "2.44", "H–Ta": "2.00", "O–Si": "1.68 to 2.10", "O–Ta": "2.17 to 2.37"}, "to_the_nearest_other_copy_Å": "2.37 to 2.80", "mean_bader_charge_e": -0.83, "work_function_eV": 2.45, "largest_move_of_a_slab_atom_Å": 1.7, "the_last_copy_is_bonded": "O to 1 Si and 1 Ta", "the_last_copy's_wavenumbers_cm-1": "282 294 315 428 494 595 1014 1119 1180 1418 1440 1457 3060 3127 3301", "structure_Å": "C 6.10 4.60 1.51; O 6.67 5.28 0.40; C 12.52 2.59 3.06; O 13.12 2.40 1.81; C 11.87 5.57 3.76; O 12.20 5.27 2.43; C 8.11 6.66 3.42; O 7.96 6.78 2.03; C 4.80 9.97 3.00; O 4.62 9.89 1.61; C 4.41 2.83 2.67; O 4.66 2.23 1.40; C 10.43 8.09 1.90; O 9.91 8.65 0.68; C 7.61 9.68 2.04; O 8.19 10.41 0.98; C 0.56 4.58 1.63; O 0.40 3.81 0.45; C 5.25 7.07 3.10; O 5.47 7.27 1.72; C 0.16 10.47 4.09; O 0.50 10.92 2.83; C 1.97 8.70 1.91; O 0.94 9.15 1.03; C -0.65 7.50 2.69; O -0.93 7.27 1.29; C 0.21 -0.13 3.78; O 0.36 0.16 2.43; C 1.56 2.42 3.17; O 2.00 2.30 1.84; C 2.56 5.96 3.22; O 2.99 5.92 1.88; C -1.90 10.18 2.01; O -2.50 10.31 0.74; C 8.90 3.43 2.94; O 8.58 3.55 1.59; C 10.68 1.51 1.24; O 11.09 1.17 -0.06; C 10.02 5.37 1.00; O 10.93 6.26 0.34; C 7.33 1.21 2.25; O 6.79 0.67 1.03"}}], "denser_layers": "The search stopped once further copies bound over 3.5 eV more weakly than a lone one on PET-MAD. ", "whether_the_methods_agree_on_further_copies": {"margin_eV": 0.05, "on_each_member's_sign": {"agree": 0, "disagree": 4, "too_close_to_tell": 1}, "on_each_pair's_order": {"agree": 7, "disagree": 0, "too_close_to_tell": 3}}, "doubts": ["Some of these results are doubtful; see the notes after them."], "notes_on_the_results": {"doubts": ["With 12, 14, 18, 20, 21 in the cell, atoms of the slab move by up to 1.7 Å, which the listed structures don't show. So those energies include a lifting of atoms or a rebuilding of the face, which wasn't searched for itself. They can lie several eV a cell above the lowest, so no further copy's energy is listed between such a row and the next."]}, "run_times": ["a search for a fragment's layers with the learned potential PET-MAD (197 atoms): 11,168 s on 16 vCPUs (AMD EPYC).", "anneals by molecular dynamics, and relaxations with a learned potential, and not DFT, 10 runs (92 to 192 atoms): 28 to 72 s each on one shared H100.", "relaxations with a learned potential, and not DFT, 10 runs (92 to 192 atoms): 1 to 5 s each on one shared H100.", "rev-vdW-DF2 relaxation of a slab in our DFT code, 42 runs (87 to 192 atoms): 36 to 1,042 s each on 16 vCPUs (AMD EPYC, Intel Xeon).", "rev-vdW-DF2 single point on a slab in our DFT code, with a search for lower electronic states, 12 runs (87 to 192 atoms): 24 to 602 s each on 16 vCPUs (AMD EPYC).", "r²SCAN+rVV10 single point on a slab in our DFT code, with a search for lower electronic states, 11 runs (87 to 192 atoms): 135 to 541 s each on 16 vCPUs (AMD EPYC, Intel Xeon).", "optB88-vdW single point on a slab in our DFT code, with a search for lower electronic states, 11 runs (87 to 192 atoms): 43 to 154 s each on 16 vCPUs (AMD EPYC).", "RPBE single point on a slab in our DFT code, with a search for lower electronic states, 11 runs (87 to 192 atoms): 48 to 119 s each on 16 vCPUs (AMD EPYC, Intel Xeon).", "rev-vdW-DF2 force constants of an adsorbate by finite differences in our DFT code, 10 runs (92 to 192 atoms): 828 to 2,464 s each on 16 vCPUs (AMD EPYC, Intel Xeon)."]}